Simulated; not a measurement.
{"formula": "Y4GeTe3", "space_group": "Cmmm", "property": "electric field gradients and quadrupole couplings", "method": {"name": "r²SCAN+rVV10", "program": "dft", "known_error": "In our tests on 74 crystals, 83 quadrupole couplings of various elements lay typically 10% from the measured ones, and within 25% four times in five, though small ones can be far off."}, "notes": ["The gradients are for atoms at rest. Vzz is the tensor's principal value of largest size. A coupling is the size of eQVzz/h, for the isotope's tabulated quadrupole moment Q (Stone, IAEA, INDC(NDS)-0833, 2021). A site's number counts its element's sites in the structure's order.", "Spin–orbit coupling is left out, which can move the gradients at and beside Te. In our tests it moved some heavy elements' by next to nothing, and Bi's in Bi₂Se₃ by over half."], "caution": "Some of these results are doubtful; see the notes after them.", "structure": {"cell": {"a": 8.679, "b": 12.172, "c": 4.273}, "sites": [["Y", "4g", 0.276, 0, 0], ["Y", "4j", 0, 0.2659, 0.5], ["Ge", "2c", 0.5, 0, 0.5], ["Te", "2d", 0, 0, 0.5], ["Te", "4e", 0.25, 0.25, 0]], "relaxed_in": "r²SCAN+rVV10", "starting_structure": "a calculated one from the Alexandria database"}, "values": {"sites": {"Y1": {"Vzz_1e21_V_per_m2": 2.56, "asymmetry": 0.27}, "Y2": {"Vzz_1e21_V_per_m2": -3.01, "asymmetry": 0.12}, "Ge": {"Vzz_1e21_V_per_m2": 0.84, "asymmetry": 0.25, "Vzz_axis": "along a", "isotope": "73Ge", "quadrupole_coupling_size_MHz": 4.0, "highest_NQR_line_MHz": 0.663}, "Te1": {"Vzz_1e21_V_per_m2": 2.32, "asymmetry": 1.0}, "Te2": {"Vzz_1e21_V_per_m2": -2.01, "asymmetry": 0.36}}}, "ground_state": {"method": "r²SCAN+rVV10", "program": "dft", "energy_above_hull_meV_per_atom": 4, "magnetic_order": "none"}, "notes_on_the_results": {"notes": ["At Ge, a coarser mesh of k-points changes the gradient by 6%.", "By Löwdin's projections, Ge's p orbital along the axis of Vzz holds 1.16 electrons, and the two across it 1.15 each on average. These counts move charge from anions to cations, so they compare only between sites with like neighbours, and to about 0.03 electron. In our tests an imbalance of under 0.2 electron followed the gradient poorly.", "At Y1, Y2, Te1 and Te2, a coarser mesh of k-points may change the gradient by up to a quarter, or by 0.04 × 10²¹ V/m² where it is small.", "Where the asymmetry is near 1, Vzz's sign and axis say little."]}, "run_times": {"this_property": ["r²SCAN+rVV10 single point with electric field gradients, 2 runs (8 atoms): 16 s (864 k-points) and 30 s (1,920 k-points) on 16 vCPUs (AMD EPYC).", "r²SCAN+rVV10 single point (8 atoms, 384 k-points): 34 s on 4 vCPUs (AMD EPYC).", "Together these used 15 vCPU-minutes."]}}